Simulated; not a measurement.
{"formula": "KPbScCl6", "space_group": "P-31c", "property": "refractive index and optical absorption", "method": {"name": "r²SCAN with spin–orbit coupling, by independent particles, with the shift that would give HSE06's gap without the coupling, and without excitons, local fields or phonons", "program": "dft", "known_error": "In our tests it missed 15 measured gaps of compounds of Tl, Pb or Bi by 0.4 eV on average, mostly too low, and eight refractive indices were 4% too high."}, "notes": ["Each transition is smeared by 0.1 eV, which limits how well an onset is placed.", "In our tests on five halides of Tl or Pb, HSE06's gap with the coupling was 0.4 to 1.0 eV narrower than the measured one.", "The remaining notes are on the crystal's structure and ground state.", "The gap of a halide in r²SCAN+rVV10 is typically 25 to 35% too narrow, by our tests.", "With spin–orbit coupling a gap in r²SCAN+rVV10 is usually too narrow, so it needn't be nearer the real one than the gap without."], "values": {"refractive_index_at_long_wavelengths": 1.8, "electronic_permittivity": 3.24, "refractive_index_at_589_nm": 1.85, "refractive_index_at_589_nm_by_polarisation": {"across c": 1.87, "along c": 1.79}, "birefringence_at_long_wavelengths": 0.073, "birefringence_at_589_nm": 0.086, "abbe_number": 24, "onset_of_direct_absorption_at_1_per_μm_eV": 4.88, "onset_above_band_gap_eV": 0.0, "onset_of_direct_absorption_at_10_per_μm_eV": 4.88, "direct_absorption_at_589_nm_per_μm": 0, "efficiency_of_an_ideal_solar_cell_0.5_μm_thick_by_direct_absorption_percent": 0.0}, "structure": {"cell": {"a": 7.09, "c": 12.414}, "sites": [["K", "2b", 0, 0, 0], ["Pb", "2c", "1/3", "2/3", 0.25], ["Sc", "2d", "2/3", "1/3", 0.25], ["Cl", "12i", 0.041, 0.3862, 0.6331]], "relaxed_in": "r²SCAN+rVV10", "starting_structure": "a calculated one from the Alexandria database"}, "ground_state": {"method": "r²SCAN+rVV10", "program": "dft", "energy_above_hull_meV_per_atom": 28, "magnetic_order": "none"}, "notes_on_the_results": {"notes": ["Every transition is moved up by 0.99 eV, which without the coupling would make the least direct gap 5.06 eV, as in HSE06. The coupling narrows r²SCAN's least direct gap by 0.18 eV, to 3.89 eV, which the shift makes 4.88 eV. It narrows r²SCAN's band gap by 0.18 eV, and the same change turns the 5.06 eV in HSE06 into 4.88 eV.", "All polarisations reach 1 per μm together, at 4.88 eV.", "Up to 12 eV, the mean ε₂, smoothed by 0.1 eV, has peaks of 4.1 at 5.0 eV, 3.7 at 6.4 eV and 3.9 at 7.1 eV.", "Without the coupling, by the same functional and shift, absorption would reach 1 per μm at 5.06 eV, which is at its band gap of 5.06 eV; the spread between polarisations would be 0.47 eV; the index at 589 nm would be 1.83; the Abbe number would be 26.9; a film's efficiency would be 0.0%.", "HSE06's own gap with the coupling is 4.64 eV, where this spectrum takes 4.88."]}, "run_times": {"this_property": ["r²SCAN single point, 2 runs (18 atoms): 9 s (32 k-points) and 13 s (75 k-points) on 4 vCPUs (Intel Xeon).", "r²SCAN single point with band energies, 2 runs (18 atoms, 32 k-points): 8 s (bands at 26 k-points) and 8 s (bands at 25 k-points) on 16 vCPUs.", "HSE06 single point with band energies (18 atoms, 12 k-points, bands at 4 k-points): 64 s on 16 vCPUs (Intel Xeon).", "r²SCAN+SOC single point with band energies (18 atoms, 32 k-points, with a search for the band edges over many further k-points): 11 s on 16 vCPUs (AMD EPYC).", "r²SCAN+SOC single point with independent-particle optics (18 atoms, 48 k-points, 1,296-point k-mesh for the optics, 362 bands): 13 min on 16 vCPUs (Intel Xeon).", "r²SCAN single point with independent-particle optics (18 atoms, 48 k-points, 1,296-point k-mesh for the optics, 181 bands): 49 s on 16 vCPUs (AMD EPYC).", "r²SCAN single point with independent-particle optics (18 atoms, 48 k-points, 181 bands, k·p interpolation between the k-points): 42 s on 4 vCPUs (AMD EPYC).", "Together these used 4.0 vCPU-hours."]}}